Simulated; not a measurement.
{"formula": "Cs2PtTe2", "space_group": "Immm", "property": "electric field gradients and quadrupole couplings", "method": {"name": "r²SCAN+rVV10", "program": "dft", "known_error": "In our tests on 74 crystals, 83 quadrupole couplings of various elements lay typically 10% from the measured ones, and within 25% four times in five, though small ones can be far off."}, "notes": ["The gradients are for atoms at rest. Vzz is the tensor's principal value of largest size. A coupling is the size of eQVzz/h, for the isotope's tabulated quadrupole moment Q (Stone, IAEA, INDC(NDS)-0833, 2021).", "Spin–orbit coupling is left out, which can move the gradients at and beside Pt and Te. In our tests it moved some heavy elements' by next to nothing, and Bi's in Bi₂Se₃ by over half.", "The remaining notes are on the crystal's structure and ground state.", "Without spin–orbit coupling, a narrow gap in r²SCAN+rVV10 of a compound of Sb, Te, Hg or Tl can be too wide as well as too narrow."], "caution": "Some of these results are doubtful; see the notes after them.", "structure": {"cell": {"a": 4.032, "b": 8.308, "c": 11.183}, "sites": [["Cs", "4i", 0, 0, 0.3001], ["Pt", "2b", 0, 0.5, 0.5], ["Te", "4g", 0, 0.2083, 0]], "relaxed_in": "r²SCAN+rVV10", "starting_structure": "a calculated one, made by putting other elements into a structure from the Materials Project or the Crystallography Open Database and relaxing it with the learned potential PET-OMat"}, "values": {"sites": {"Cs": {"Vzz_1e21_V_per_m2": 7.65, "asymmetry": 0.72, "Vzz_axis": "along a", "isotope": "133Cs", "quadrupole_coupling_size_MHz": 0.635, "highest_NQR_line_MHz": 0.129}, "Pt": {"Vzz_1e21_V_per_m2": null}, "Te": {"Vzz_1e21_V_per_m2": -34.2, "asymmetry": 0.31}}}, "ground_state": {"method": "r²SCAN+rVV10", "program": "dft", "energy_above_hull_meV_per_atom": 0, "magnetic_order": "none"}, "notes_on_the_results": {"notes": ["In 10²¹ V/m², Vzz comes out as +8.28 (asymmetry 0.88) at Pt. That isn't given as a value, since it's what is left of large parts that cancel, on which our codes have disagreed.", "Where the asymmetry is near 1, Vzz's sign and axis say little."]}, "run_times": {"this_property": ["r²SCAN+rVV10 single point with electric field gradients (5 atoms, 288 k-points): 27 s on 4 vCPUs (Intel Xeon)."]}}